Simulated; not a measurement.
{"film": "amorphous In–Ga oxide (In:Ga = 2:1)", "defect": "one added O", "series": "Added O atoms in amorphous In–Ga oxide (In:Ga = 2:1), from site to site", "method": "Plane-wave PAW DFT in our DFT code, at the one k-point (¼, ¼, ¼) and at the film's own fixed lattice. r²SCAN found the structures, with the middle of a smooth cutoff at 330 eV in the searches and then at 540 eV. HSE06, DD-PBE0 and HISS are single points at those structures, at 510 eV. DD-PBE0 has 1/ε∞ = 0.259 of exact exchange, by the film's calculated ε∞, and HISS is a double range-separated hybrid. An even number of electrons was relaxed without spin, and then tested for a lower magnetic state in r²SCAN, but in the hybrids only at a peroxide's saddles with a narrow gap. \"HSE06, relaxed\" is no single point, but has each structure converged again in HSE06. At each charge DFT relaxed starting structures about the site. Where a first round of those gave a form of the wanted sort, with an even number of electrons, a learned potential proposed more. The lowest form of that sort was taken, which needn't be the lowest in the cell. Where hops were searched, it then settled, step by step, into any lower minimum that it reaches with its charge kept, either over less than 0.2 eV or, if that minimum is no hop away, by a way no higher than its lowest hop. The film wasn't annealed about it. At −2 the added O is an oxide ion like the rest, and is taken to be the one that is left over when all O are matched to the perfect film's sites by the least movement. At 0 two O are bonded, as a peroxide. The first starts lay within about 3.5 Å of the chosen O, and were followed wherever they relaxed to. The charge −1, which has one hole within 4.2 Å of the added O, was searched from their forms. A single hole counts as trapped if two atoms have at least 0.45 of its spin in r²SCAN, by Hirshfeld's moments. r²SCAN tends to spread a hole, and to distort the film too little about it. It may find none where a hybrid would, and the hybrids' single points may bind one too weakly. That, or a missed form, would make the correlation energy U too low. So a hole was also relaxed in HSE06 directly, with the metals pushed back from one O near the defect, and the spin set there. It began from r²SCAN's lowest minimum, or from the form with no hole, and r²SCAN's starts may include its result. In \"HSE06, relaxed\", levels and comparisons between sites take the lower of the two forms, unless that hole went over 4.2 Å away. Where it's over 0.1 eV the lower, those comparisons leave out the other methods' values that involve this charge, as a film's means always do. They leave out those values in every method where HSE06's hole didn't stay at the defect, and r²SCAN's lies over 0.2 eV above one that spread or went elsewhere. A formation energy has the Fermi level at the same method's conduction edge, counts O from ½O₂ at rest, and has Kumagai and Oba's correction for a charge's images. A level (q/q′) is the Fermi level at which those charges' lowest forms tie. Unless they say otherwise, levels are counted from the same method's conduction edge in the perfect cell, with its atoms at rest, so a positive one is in the band. The valence edge is that cell's highest filled level, and a level under it means that the holes would rather be in the band. Two charges' forms may lie at different places, and what is calculated from both then includes the energy of that move. The edges are from a 2×2×2 mesh through Γ. Electrons that spread over more than a quarter of the atoms are the band's, and give no value. Atoms' charges and spins, lengths and harmonic wavenumbers are r²SCAN's, the last with all but the defect's own atoms held. A free energy adds the ideal gases, those atoms' modes and an O₂'s spin states, less the chosen O's three modes for each O of the film that those atoms include or replace, and no other change in the film's vibrations or edges. To see whether the glass itself had relaxed, each of r²SCAN's forms was undone and relaxed, which can miss a gain. A form one hop away wasn't, and may include one. It's the end of a hop that was recorded, and others may end lower. In, Ga and Zn count as bonded to O, F or N within 2.65, 2.35 and 2.5 Å, and to Cl within 0.35 more. Two anions are bonded within 2.1 Å, or 2.3 with Cl. A metal's count of O leaves out an added O₂. Its bond to O is broken or made if it passes that length by 0.15 Å on both sides. Coordinates are in Å from the middle of the defect's anions, or from the O that has most of a lone hole, as are a form's distances to the chosen site and to other forms. The film's change leaves out any atom that is added or taken out, with its bonds.", "film's_making": "The film is modelled by 8 cubic, periodic and stoichiometric cells of 180 atoms, with no surface and no hydrogen of their own. A learned potential cooled each from a melt, at 10 K/ps from 1,900 to 700 K, at no pressure. r²SCAN relaxed the cells to zero pressure, though a cube keeps a shear stress of about 1 GPa, and aged them: it put a vacancy (neutral, and +2) or a proton at each O, or a hydride beside each metal atom, relaxed, undid that and relaxed again, and kept any form that was over 0.04 eV lower with no O–O or metal–metal bond. A wider search can still find lower ones. A sputtered or ALD film isn't made so, and its structure may differ.", "known_errors": "At 30 sites of ten such defects in three compositions, r²SCAN's search was repeated with up to twice the starts and other random shakes. Of their 55 forms, 51 kept their energy within 0.05 eV. The other four differed by 0.3 to 0.5 eV (20 to 35% of r²SCAN's mean gap), two each way, so a search can miss a lower form. In cells four times as large, relaxed again in r²SCAN at the lower cutoff and with no new search, 55 formation energies moved by 0.13 eV, and 39 levels by 0.12 (root mean squares; both about 9% of that gap). Those of charged added O, of two holes and of two trapped electrons moved by up to 0.5. At the same structures, 16 r²SCAN levels differed in VASP by 0.04 eV, and 47 formation energies by 0.08 (root mean squares; 3 and 6% of that gap). From each method's conduction edge, 27 two-electron levels of added O, and of N, F or Cl in an O's place, lay on average 0.60 eV higher in r²SCAN than in the RPA with G₀W₀'s edge, and 0.42 higher in HSE06 (20 and 14% of G₀W₀'s gap). DD-PBE0's and HISS's differed from the RPA's by 2 and 4% of it (root mean squares).", "lab_check": "No energy or level of this defect in an amorphous film was compared with a measurement, so those and their trends with composition are unchecked. We found no sound measured energy of a peroxide of In, Ga or Zn. In crystals, the enthalpies of making Li₂O₂, SrO₂ and BaO₂ from their metals' oxides and O₂ were compared with measured ones, at 298 K and with r²SCAN's harmonic modes. HSE06's were too high by 0.29 eV for each added O (a root mean square; 49% of their size), which misses our bar of 0.2 eV, DD-PBE0's by 49%, HISS's by 41% and r²SCAN's by 27%. HSE06's changes between metals were off by 17% of the measured changes, within our bar of 50%. HSE06's gap of amorphous InGaZnO₄ is 21% under measured ones, and DD-PBE0's and HISS's are 8 to 9% over.", "cell": {"atoms": "In48 Ga24 O108", "side_Å": 13.19, "film's_density_g/cm³": 6.44}, "site": "cell 4, site 85, an O that was chosen at random, apart from its cell's others", "cell's_gap_eV": {"r²SCAN": 1.5, "HSE06": 2.51, "DD-PBE0": 3.29, "HISS": 3.47, "HSE06, relaxed": 2.59}, "calculated_static_permittivity_in_the_correction": 14.8, "charges": [{"charge": "0", "starting_structures": "54", "it_is": "a peroxide ion", "bonds": ["O–O at 1.501 Å"], "its_anions": [{"atom": "O", "its_metals_(and_how_many_O_each_has)": "Ga at 2.14 Å (5 O), In at 2.24 Å (7 O), In at 2.44 Å (6 O)", "Bader_charge_e": -0.7}, {"atom": "O", "its_metals_(and_how_many_O_each_has)": "Ga at 2.05 Å (5 O), In at 2.23 Å (6 O), In at 2.40 Å (6 O), In at 2.63 Å (7 O)", "Bader_charge_e": -0.78}], "from_the_chosen_site_Å": 2.71, "film's_change": {"furthest_move": "O by 0.47 Å"}, "atoms_within_3.5_Å_xyz": "O 0.31 0.65 -0.21; O -0.31 -0.65 0.21; In -2.08 0.41 -0.64; In 0.39 1.19 1.96; Ga 1.06 -1.83 1.17; Ga 1.64 0.53 -1.89; O 0.32 -0.59 -2.52; O 1.92 -0.25 1.80; In -0.52 -2.32 -1.51; O 1.20 -2.72 -0.44; O -1.60 2.35 -1.17; O -0.93 0.03 3.09; O -1.09 2.57 1.64; O -2.97 -0.52 1.20; O 2.08 2.37 0.83; O -2.50 -1.39 -1.57; O 3.16 0.17 -0.87; O -0.42 -2.52 2.07; Ga 3.24 0.82 0.84; Ga -1.94 -1.44 2.52", "its_own_atoms'_wavenumbers_cm⁻¹": [871, 434, 417, 321, 296, 174], "formation_energy_eV": {"r²SCAN": 1.09, "HSE06": 1.3, "DD-PBE0": 1.29, "HISS": 1.24, "HSE06, relaxed": 1.28}, "to_add_for_a_free_energy_eV": {"against": "0.2 bar of O₂"}}, {"charge": "−1", "starting_structures": "18, of which 10 trapped their charge on other atoms", "its_anions": [{"atom": "O", "its_metals_(and_how_many_O_each_has)": "Ga at 2.03 Å (5 O), In at 2.22 Å (6 O), In at 2.28 Å (6 O), In at 2.43 Å (6 O)", "Bader_charge_e": -1.06, "spin": 0.44}], "atoms_with_at_least_0.1_of_the_hole's_spin": [{"atom": "O", "its_metals_(and_how_many_O_each_has)": "Ga at 2.03 Å (5 O), In at 2.22 Å (6 O), In at 2.28 Å (6 O), In at 2.43 Å (6 O)", "Bader_charge_e": -1.06, "spin": 0.44, "is_the_defect's_own_atom": true}, {"atom": "O", "its_metals_(and_how_many_O_each_has)": "Ga at 1.87 Å (5 O), In at 2.24 Å (6 O), In at 2.29 Å (6 O)", "Bader_charge_e": -1.07, "spin": 0.41, "from_the_first_Å": 2.26, "is_the_defect's_own_atom": false}], "from_the_chosen_site_Å": 5.73, "film's_change": {"furthest_move": "O by 1.19 Å", "move_over_0.5_Å": "3 O", "bonds_broken": "3 In–O", "bonds_made": "1 In–O"}, "atoms_within_3.5_Å_xyz": "O 0.00 0.00 0.00; Ga 1.30 0.94 -1.24; In -1.02 1.52 1.26; O 1.97 0.98 0.51; In -0.63 -2.11 -0.59; In 1.50 -0.85 1.72; O -0.09 0.26 2.76; O 1.60 -0.59 -2.23; O -1.87 -0.99 -1.90; O -0.10 1.37 -2.54; O 0.20 -2.63 1.30; O -2.84 0.47 0.65; O -0.86 3.01 -0.19; O 2.77 -1.96 0.38", "formation_energy_eV": {"r²SCAN": 0.08, "HSE06": 0.21, "DD-PBE0": -0.14, "HISS": -0.37, "HSE06, relaxed": 0.16}, "of_which_the_images'_correction_in_r²SCAN_eV": 0.07, "the_hole_as_it_relaxed_in_HSE06_directly,_with_that_method's_lengths_and_spins": {"its_anions": [{"atom": "O", "its_metals_(and_how_many_O_each_has)": "Ga at 1.87 Å (5 O), In at 2.24 Å (6 O), In at 2.38 Å (6 O)", "spin": 0.51}], "atoms_with_at_least_0.1_of_the_hole's_spin": [{"atom": "O", "its_metals_(and_how_many_O_each_has)": "Ga at 1.87 Å (5 O), In at 2.24 Å (6 O), In at 2.38 Å (6 O)", "spin": 0.51, "is_the_defect's_own_atom": true}, {"atom": "O", "its_metals_(and_how_many_O_each_has)": "Ga at 2.03 Å (5 O), In at 2.22 Å (6 O), In at 2.31 Å (6 O), In at 2.32 Å (6 O)", "spin": 0.41, "from_the_first_Å": 2.22, "is_the_defect's_own_atom": false}], "from_the_chosen_site_Å": 7.95, "from_the_other_charges'_forms_Å": {"0": 7.8, "−2": 0.2}, "film's_change": {"furthest_move": "O by 1.16 Å", "move_over_0.5_Å": "3 O", "bonds_broken": "3 In–O", "bonds_made": "1 In–O"}, "formation_energy_eV": {"HSE06, relaxed": 0.16}}}, {"charge": "−2", "starting_structures": "39", "it_is": "an oxide ion", "its_anions": [{"atom": "O", "its_metals_(and_how_many_O_each_has)": "Ga at 1.85 Å (5 O), In at 2.10 Å (6 O), In at 2.14 Å (6 O)", "Bader_charge_e": -1.31}], "from_the_chosen_site_Å": 8.11, "film's_change": {"furthest_move": "O by 1.28 Å", "move_over_0.5_Å": "6 O", "bonds_broken": "3 In–O", "bonds_made": "1 In–O"}, "atoms_within_3.5_Å_xyz": "O 0.00 0.00 0.00; Ga -0.86 -0.11 -1.63; In 1.74 0.41 1.10; In -0.70 -1.73 1.04; O -2.23 -1.08 -0.50; O 0.58 -0.82 2.59; O 0.28 1.27 -2.49; O 0.49 1.95 2.00; O 2.63 1.33 -0.73; O 0.59 -3.00 -0.12; O -0.55 -1.59 -2.71; O -2.30 -0.76 2.26; In -3.22 0.43 0.73; In -0.93 0.77 3.16; O 3.24 -1.02 0.72", "its_own_atoms'_wavenumbers_cm⁻¹": [679, 478, 214], "formation_energy_eV": {"r²SCAN": -1.05, "HSE06": -1.32, "DD-PBE0": -2.03, "HISS": -2.53, "HSE06, relaxed": -1.42}, "of_which_the_images'_correction_in_r²SCAN_eV": 0.39, "to_add_for_a_free_energy_eV": {"against": "0.2 bar of O₂"}}], "between_the_charges'_forms_in_r²SCAN_Å": {"0 and −1": 7.9, "0 and −2": 7.7, "−1 and −2": 2.5}, "levels_from_the_conduction_edge_eV": {"(0/−2)": {"r²SCAN": -1.07, "HSE06": -1.31, "DD-PBE0": -1.66, "HISS": -1.89, "HSE06, relaxed": -1.35}, "(0/−1)": {"r²SCAN": -1.01, "HSE06": -1.09, "DD-PBE0": -1.43, "HISS": -1.61, "HSE06, relaxed": -1.13}, "(−1/−2)": {"r²SCAN": -1.13, "HSE06": -1.53, "DD-PBE0": -1.88, "HISS": -2.16, "HSE06, relaxed": -1.58}}, "those_levels_over_the_valence_edge_eV": {"(0/−2)": {"r²SCAN": 0.43, "HSE06": 1.2, "DD-PBE0": 1.64, "HISS": 1.59, "HSE06, relaxed": 1.24}, "(0/−1)": {"r²SCAN": 0.49, "HSE06": 1.42, "DD-PBE0": 1.86, "HISS": 1.86, "HSE06, relaxed": 1.46}, "(−1/−2)": {"r²SCAN": 0.37, "HSE06": 0.98, "DD-PBE0": 1.41, "HISS": 1.31, "HSE06, relaxed": 1.01}}, "correlation_energy_U,_the_second_electron's_level_less_the_first's_eV": {"r²SCAN": -0.12, "HSE06": -0.44, "DD-PBE0": -0.45, "HISS": -0.55, "HSE06, relaxed": -0.45}, "stablest_of_these_charges_at_the_conduction_edge,_before_any_hop": {"r²SCAN": "−2", "HSE06": "−2", "DD-PBE0": "−2", "HISS": "−2", "HSE06, relaxed": "−2"}, "those_methods_agree_on_it": true, "notes": ["At charge −2, this is the form into which it settled while its hops were searched, 0.14 eV under the first search's lowest in r²SCAN.", "At charge −1, r²SCAN's search also reached a form that is 0.16 eV lower, but isn't counted, as it traps its charge on other atoms."], "note_on_the_runs": "A run of rough relaxations has up to four, with the time of all and the steps of the longest.", "run_times": ["rough r²SCAN relaxations of a search, in our DFT code, 49 runs (180 to 181 atoms): 192 to 2,215 s each on 4 vCPUs (AMD EPYC, Intel Xeon).", "relaxations with a learned potential, and not DFT, 2 runs (181 atoms): 8 to 10 s each on one shared H100.", "r²SCAN relaxation and single point, in our DFT code, 7 runs (180 to 181 atoms): 185 to 892 s each on 8 vCPUs (AMD EPYC, Intel Xeon).", "single points in HSE06, DD-PBE0, HISS, with the search for lower states, in our DFT code, 5 runs (181 atoms): 39 to 119 s each on one H100.", "HSE06 relaxation and single point, in our DFT code, 7 runs (181 atoms): 24 to 75 s each on one H100.", "r²SCAN force constants by finite differences, in our DFT code, 4 runs (180 to 181 atoms): 182 to 1,225 s each on 8 vCPUs (AMD EPYC, Intel Xeon).", "the molecule O₂ in each method, in our DFT code (2 atoms): 82 s on one H200.", "rough r²SCAN relaxations of a search, in our DFT code (180 atoms): 8 s on one H200.", "r²SCAN relaxation and single point, in our DFT code (180 atoms): 13 s on one H200.", "single points in HSE06, DD-PBE0, HISS, with the search for lower states, in our DFT code (180 atoms): 53 s on one H200.", "HSE06 relaxation and single point, in our DFT code (180 atoms): 27 s on one H200.", "single points in r²SCAN, HSE06, DD-PBE0, HISS, with the search for lower states, in our DFT code (180 atoms): 131 s on one H200.", "single points in HSE06, with the search for lower states, in our DFT code (180 atoms): 43 s on one H200."]}